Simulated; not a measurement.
{"formula": "NaCrVO5", "space_group": "C2/c", "property": "magnetic ordering temperature, exchange couplings and magnons", "method": {"name": "r²SCAN+U (U = 1 eV on Cr and 1 eV on V) fit to collinear orders' energies, with a classical Monte Carlo", "program": "The DFT code and UppASD 6.0.2", "known_error": "On oxides and fluorides with a U it was mostly too low, and came within a quarter of the measured ordering temperature for 7 of 9 in our first test but only 1 of 11 in a second, where it gave 0.1 to 2 times the measured one, and it was far too high for a ferromagnetic iodide."}, "notes": ["These values belong to the calculated collinear order, which may well not be the real one, and another order would have others.", "The couplings are from the energies of collinear orders, with the relaxed crystal held. 16 runs were made, in cells of up to 32 atoms. The k-meshes have 48 to 96 points.", "The Curie–Weiss temperature is much rougher than an ordering temperature, and can have the wrong sign where couplings compete.", "A coupling's neighbours are the number of such pairs that an atom of its first site has, on average.", "With the same couplings, quantum spins S would have mean-field and Curie–Weiss temperatures (S + 1)/S times as large as these classical ones.", "With a U the couplings and magnons may still be too strong. Classical spins order too low, which can hide that in the temperature.", "The remaining notes are on the crystal's structure and ground state.", "r²SCAN+U can choose the wrong magnetic order, or give one to a crystal that really has none."], "caution": "Some of these results are doubtful; see the notes after them.", "structure": {"cell": {"a": 6.715, "b": 8.782, "c": 6.964, "beta": 113.37}, "sites": [["Na", "4e", 0, 0.3228, 0.25], ["Cr", "4a", 0, 0, 0], ["V", "4e", 0, 0.6794, 0.25], ["O", "4e", 0, 0.0513, 0.25], ["O", "8f", 0.0969, 0.2075, 0.6058], ["O", "8f", 0.198, 0.4382, 0.9115]], "relaxed_in": "r²SCAN+U (U = 1 eV on Cr and 1 eV on V)", "starting_structure": "a calculated one from the Alexandria database"}, "values": {"neel_temperature_K": 81, "mean_field_temperature_K": 745, "curie_weiss_temperature_K": 714, "model_keeps_the_order": null, "magnon_bandwidth_meV": null, "mean_spins_with_what_they_induce_μB": {"Cr": 2.0}, "chief_couplings": [{"pair": "Cr–Cr", "distance_Å": 3.48, "neighbours": 2, "spins": "parallel", "J_meV": 107.6}, {"pair": "Cr–Cr", "distance_Å": 5.53, "neighbours": 2, "spins": "half opposed", "J_meV": -1.1}, {"pair": "Cr–Cr", "distance_Å": 6.22, "neighbours": 2, "spins": "opposed", "J_meV": -1.4}, {"pair": "Cr–Cr", "distance_Å": 6.96, "neighbours": 2, "spins": "parallel", "J_meV": -12.8}]}, "ground_state": {"method": "r²SCAN+U", "program": "dft", "energy_above_hull_meV_per_atom": 36, "magnetic_order": "antiferromagnetic"}, "notes_on_the_results": {"notes": ["They are fitted to E = −Σ J e·e over pairs of unit vectors, so a positive J favours parallel spins. There are 7 couplings, out to 7.0 Å, which take in those of longer bonds. Of the couplings, 3 are too small to tell from none, and taken as none. The fit misses the energies by 0.24 meV per spin, where those energies span 220 meV per spin.", "All of one atom's couplings add up to: Cr +192 meV. In such a sum each counts as positive where it favours this order. In the model, parallel spins lie 3.9 meV per spin above this order, with the structure held.", "Cooled in UppASD, the model ends in a spiral or canted state, 0.10 meV per spin below this order. That gain is 0.1% of the cooled state's energy. In that state the Cr–Cr pairs at 5.53 Å that are parallel in this order have a mean cosine of −0.14, and the Cr–Cr pairs at 5.53 Å that are opposed in this order have a mean cosine of −0.26. The gain is under twice what the fit misses its own energies by, so it doesn't show which state is really lower.", "In a classical Monte Carlo (UppASD) the cooled state orders at 81 K, against 745 K in mean field. That state isn't the collinear order that was calculated, but is nearly level with it and has no net moment either, so its temperatures are taken for the crystal's. In one direction its order has next to no stiffness, since its layers or chains are hardly coupled or since couplings cancel, and a lone layer or chain of such spins never quite orders. So the Monte Carlo's figure is only an estimate: the temperature at which the order spreads across the finite sample that was simulated, or across one of its layers. Whether and where the real crystal orders would depend on its anisotropy and on quantum fluctuations, which are left out.", "The remaining notes are on the crystal's structure and ground state.", "In our tests on oxides of tetravalent or pentavalent Cr, so narrow a gap in r²SCAN with a U was typically a quarter of HSE06's. So it may be several times too narrow, though the only one that we could set against measurement was too wide."]}, "run_times": {"this_property": ["r²SCAN+U single point, 16 runs (spin-polarised): from 4 s (16 atoms, 96 k-points) to 2.3 min (32 atoms, 64 k-points) on 16 vCPUs, summing to 11 min.", "UppASD, classical Heisenberg Monte Carlo temperature scan with the model's ground state and spin waves (4 spins and 16 couplings per cell, supercells of some thousands of spins): 42 s on 16 vCPUs (AMD EPYC).", "Together these used 3.0 vCPU-hours."]}}